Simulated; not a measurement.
{"material": "CaSi₂ on AlGaN₂(000-1)", "family": "contacts to nitride semiconductors", "design": {"semiconductor": "AlGaN2", "face": "(000-1)", "contact": "CaSi2"}, "name": "CaSi₂ on AlGaN₂(000-1)", "semiconductor": "AlGaN2", "semiconductor_face": "(000-1)", "contact": "CaSi2", "contact_structure": "CaSi₂ type", "contact_space_group": "R-3m", "spin": "none, so any magnetic order is left out", "terminating_element": null, "segregated_element": null, "method": "Periodic cells of alternating semiconductor and contact, each with two interfaces and its own orientation of the contact, which takes the strain. The learned potential PET-MAD chose each cell's endings and arrangement. Our DFT code then relaxed all but the semiconductor's middle in r²SCAN (PAW, 480 eV). A barrier joins r²SCAN's Fermi level to the bulk's HSE06 band edges through the electrostatic potential in that middle, with spin–orbit coupling in the valence edge. It is the named face's, and the interface energy is the mean of that face's and the opposite one's. The interface energy is against the bulk semiconductor and the strained contact, whose strain energy is the learned potential's, at the chemical potentials given, which are in the middle of any range that is left free, and against the pure element for any added atoms. That with no reservoir has each cell at the potentials that favour it least, of those that the two crystals allow with the difference between the two mixed elements held as given. A relaxation has settled once its forces are under 0.12 eV/Å and the next step promises under 0.03 eV, or once they are under 0.35 eV/Å and two steps have gained under 0.03 eV.", "check_against_measurements": {"summary": "This method failed its comparison with measurements on such contacts. Against published electron barriers of 13 contacts on GaN and AlN, it was 1.16 eV off (root mean square), though studies of n-type and p-type layers differ by more than that among themselves. Within one study, the difference between two contacts was 1.00 eV off, which is worse than the 0.42 eV of predicting none. AlGaN₂, BN, most compounds and interface energies are unchecked. That comparison came before the search was made to favour stoichiometric faces, and a rerun of most of its cases was still worse than predicting none. The calculated gaps of GaN and AlN are 3.15 and 5.61 eV, against a measured 3.43 (Liu et al., MRS Proceedings) and 6.02 (Physical Review B 82, 075208, 2010). So these values are this method's, and aren't known to be a real contact's.", "properties": {}}, "notes": ["with one cell, the barrier is that of the arrangement found, and another search could give a different one", "across this face the ordered alloy is a stack of pure planes, and each face is tried with only three of its four endings, so which parent compound's layer the contact meets, and a surplus of up to a plane, needn't be a preference", "on this polar face the barrier is rough, as the potential's slope in the semiconductor's middle is followed in a straight line to the face", "every interface is clean and at 0 K; the search lets the outer 3 to 4 Å of each crystal mix, which for a reactive metal can take up most or all of the contact, as that may be only 11 Å thick", "the search is short and can miss the lowest arrangement, and the barriers have no image lowering or band bending", "the k-mesh is shifted to leave out the zone's centre, so states at a band's very edge aren't sampled; a negative barrier means that the Fermi level lies in the band, and its size is rough", "VASP supplied the band edges' small steps from the k-mesh to the true extrema, and the spin–orbit shift", "the two mixed elements' chemical potentials differ as the energies of formation of AlN and GaN do, or as nearly as the contact allows", "in choosing the cells, any more or less N than a stoichiometric face has was priced at whichever end of the semiconductor's range of chemical potentials favours it least", "AlGaN₂ is an ordered crystal, which stands for the alloy with equal parts", "the search could add or remove outer atoms, so the element that meets the contact needn't be the one that usually ends this face"], "caution": "Some of these results are doubtful; see the notes after them.", "electron_barrier_eV": 1.92, "hole_barrier_eV": 2.26, "hse06_band_gap_eV": 4.18, "interface_energy_J_per_m2": 0.11, "interface_energy_with_no_reservoir_J_per_m2": 1.16, "values_are": "means over the cells", "cells_without_a_result": 0, "barrier_standard_error_eV": 0.27, "barrier_standard_error_is": "from the 0.27 eV by which such a contact's cells usually scatter", "chemical_potentials_against_the_elements_eV": {"Al": -2.6, "Ga": -0.65, "N": -0.65, "Ca": -0.65, "Si": -0.32}, "cells": [{"contact_face": "(0001)", "contact_strains_percent": [-6.1, -6.1], "area_angstrom2": 34.3, "formula": "Al16Ca13Ga16N36Si20", "electron_barrier_eV": 1.92, "hole_barrier_eV": 2.26, "interface_energy_J_per_m2": 0.11, "rough_electron_barrier_at_the_opposite_face_eV": 0.61, "depth_of_the_deepest_atom_whose_bonding_differs_from_the_bulks_angstrom": 5.1, "k_mesh": [6, 6, 1], "largest_force_eV_per_angstrom": 0.114, "relaxation_settled": true, "thickest_mixed_layer_angstrom": 1.5, "contact_atoms": 33, "contact_atoms_over_3.6_angstrom_from_the_semiconductors": 24, "structure_from_the_learned_potential": {"lattice_angstrom": [[6.291, 0.0, 0.0], [3.145, 5.448, 0.0], [2.284, -1.785, 41.977]], "species": ["Ca", "Ca", "Ca", "N", "N", "N", "Si", "N", "Si", "Ca", "N", "N", "Ga", "Ga", "N", "N", "Ga", "Ga", "Al", "Al", "Al", "Al", "N", "N", "N", "N", "Ga", "Ga", "Ga", "Ga", "N", "N", "N", "N", "Al", "Al", "Al", "Al", "N", "N", "N", "N", "Ga", "Ga", "Ga", "Ga", "N", "N", "N", "N", "Al", "Al", "Al", "Al", "N", "N", "N", "N", "Ga", "Ga", "Ga", "Ga", "N", "N", "N", "N", "Al", "Al", "Al", "Al", "N", "N", "N", "N", "Ca", "Ca", "Ca", "Si", "Si", "Si", "Si", "Si", "Si", "Ca", "Ca", "Ca", "Si", "Si", "Si", "Si", "Si", "Si", "Ca", "Ca", "Ca", "Si", "Si", "Si", "Si", "Si", "Si"], "cartesian_positions_angstrom": [[2.808, 1.636, -13.498], [6.229, 3.607, -13.312], [8.834, 5.106, -12.404], [3.507, 0.193, -11.896], [1.935, 2.945, -11.869], [5.542, 3.197, -10.958], [5.59, 4.974, -10.777], [0.844, 0.489, -10.705], [7.106, 2.358, -10.768], [3.633, 2.089, -10.348], [2.838, -0.181, -9.039], [7.549, 2.541, -9.029], [1.022, 0.586, -8.681], [6.076, 3.508, -8.16], [4.493, 2.595, -7.466], [6.078, -0.125, -7.427], [2.545, 3.335, -7.525], [4.163, 0.537, -7.525], [0.009, 0.003, -5.458], [7.854, 2.737, -5.353], [6.298, 5.433, -5.353], [4.697, 2.711, -5.441], [4.754, 0.92, -4.814], [6.254, 3.61, -4.826], [1.563, 0.901, -4.852], [3.174, 3.655, -4.813], [4.718, 0.908, -2.846], [6.291, 3.632, -2.846], [1.573, 0.908, -2.846], [3.145, 3.632, -2.846], [0.0, 0.0, -2.178], [7.864, 2.724, -2.178], [6.291, 5.448, -2.178], [4.718, 2.724, -2.178], [0.0, 0.0, -0.286], [7.864, 2.724, -0.286], [6.291, 5.448, -0.286], [4.718, 2.724, -0.286], [4.718, 0.908, 0.286], [6.291, 3.632, 0.286], [1.573, 0.908, 0.286], [3.145, 3.632, 0.286], [4.718, 0.908, 2.252], [6.291, 3.632, 2.252], [1.573, 0.908, 2.252], [3.145, 3.632, 2.252], [0.0, 0.0, 2.919], [7.864, 2.724, 2.919], [6.291, 5.448, 2.919], [4.718, 2.724, 2.919], [0.001, -0.003, 4.812], [7.866, 2.725, 4.811], [6.292, 5.448, 4.81], [4.716, 2.725, 4.812], [4.719, 0.907, 5.386], [6.29, 3.63, 5.386], [1.572, 0.907, 5.386], [3.145, 3.631, 5.401], [1.564, 0.913, 7.338], [6.289, 3.621, 7.338], [4.727, 0.912, 7.339], [3.144, 3.631, 7.372], [3.144, -0.001, 7.993], [6.292, 0.01, 8.023], [4.726, 2.717, 8.022], [7.851, 2.718, 8.023], [3.151, 0.005, 9.848], [3.148, 5.429, 9.913], [4.705, 2.73, 9.913], [7.869, 2.729, 9.914], [3.143, 3.63, 10.43], [4.713, 0.898, 10.598], [6.284, 3.634, 10.608], [1.58, 0.908, 10.61], [6.25, 1.756, 12.319], [6.224, 5.363, 12.504], [3.069, 3.525, 12.661], [4.129, 5.369, 14.736], [4.148, 1.72, 14.745], [7.267, 3.533, 14.748], [6.227, 5.359, 15.757], [3.086, 3.541, 15.772], [6.232, 1.723, 15.772], [4.132, 5.359, 17.955], [4.132, 1.725, 17.957], [7.276, 3.543, 17.956], [2.031, 1.726, 20.103], [5.178, 3.544, 20.101], [8.325, 5.358, 20.106], [3.082, 3.54, 21.023], [6.227, 5.359, 21.022], [6.225, 1.73, 21.022], [4.124, 5.361, 23.176], [4.13, 1.717, 23.188], [7.28, 3.539, 23.185], [2.026, 1.708, 25.371], [5.171, 3.56, 25.3], [8.338, 5.327, 25.396], [4.172, 5.331, 26.431], [4.151, 1.759, 26.328], [7.213, 3.497, 26.382]]}, "structure_relaxed_in_r2scan": {"lattice_angstrom": [[6.291, 0.0, 0.0], [3.145, 5.448, 0.0], [2.294, -1.784, 41.919]], "species": ["Ca", "Ca", "Ca", "N", "N", "N", "Si", "N", "Si", "Ca", "N", "N", "Ga", "Ga", "N", "N", "Ga", "Ga", "Al", "Al", "Al", "Al", "N", "N", "N", "N", "Ga", "Ga", "Ga", "Ga", "N", "N", "N", "N", "Al", "Al", "Al", "Al", "N", "N", "N", "N", "Ga", "Ga", "Ga", "Ga", "N", "N", "N", "N", "Al", "Al", "Al", "Al", "N", "N", "N", "N", "Ga", "Ga", "Ga", "Ga", "N", "N", "N", "N", "Al", "Al", "Al", "Al", "N", "N", "N", "N", "Ca", "Ca", "Ca", "Si", "Si", "Si", "Si", "Si", "Si", "Ca", "Ca", "Ca", "Si", "Si", "Si", "Si", "Si", "Si", "Ca", "Ca", "Ca", "Si", "Si", "Si", "Si", "Si", "Si"], "cartesian_positions_angstrom": [[2.797, 1.636, -13.518], [6.225, 3.61, -13.342], [8.832, 5.105, -12.457], [3.518, 0.2, -11.894], [1.939, 2.951, -11.864], [5.562, 3.214, -10.872], [5.599, 4.991, -10.778], [0.855, 0.496, -10.691], [7.12, 2.358, -10.765], [3.63, 2.09, -10.394], [2.851, -0.147, -9.032], [7.578, 2.541, -9.02], [1.027, 0.592, -8.675], [6.039, 3.493, -8.251], [4.495, 2.597, -7.464], [6.058, -0.136, -7.433], [2.543, 3.312, -7.542], [4.143, 0.548, -7.546], [-0.006, -0.004, -5.464], [7.863, 2.732, -5.351], [6.297, 5.442, -5.352], [4.693, 2.709, -5.452], [4.743, 0.917, -4.797], [6.26, 3.614, -4.822], [1.556, 0.898, -4.84], [3.167, 3.649, -4.796], [4.718, 0.908, -2.846], [6.291, 3.632, -2.846], [1.573, 0.908, -2.846], [3.145, 3.632, -2.846], [0.0, 0.0, -2.178], [7.864, 2.724, -2.178], [6.291, 5.448, -2.178], [4.718, 2.724, -2.178], [0.0, 0.0, -0.286], [7.864, 2.724, -0.286], [6.291, 5.448, -0.286], [4.718, 2.724, -0.286], [4.718, 0.908, 0.286], [6.291, 3.632, 0.286], [1.573, 0.908, 0.286], [3.145, 3.632, 0.286], [4.718, 0.908, 2.252], [6.291, 3.632, 2.252], [1.573, 0.908, 2.252], [3.145, 3.632, 2.252], [0.0, 0.0, 2.919], [7.864, 2.724, 2.919], [6.291, 5.448, 2.919], [4.718, 2.724, 2.919], [-0.002, -0.006, 4.819], [7.864, 2.723, 4.819], [6.289, 5.445, 4.817], [4.714, 2.722, 4.819], [4.717, 0.904, 5.381], [6.288, 3.629, 5.381], [1.571, 0.905, 5.381], [3.143, 3.629, 5.394], [1.562, 0.907, 7.346], [6.284, 3.618, 7.346], [4.722, 0.904, 7.347], [3.141, 3.625, 7.378], [3.141, -0.006, 7.989], [6.29, 0.003, 8.01], [4.721, 2.71, 8.009], [7.848, 2.714, 8.01], [3.142, -0.006, 9.86], [3.144, 5.422, 9.919], [4.699, 2.718, 9.918], [7.862, 2.723, 9.918], [3.138, 3.621, 10.418], [4.712, 0.886, 10.581], [6.274, 3.626, 10.587], [1.576, 0.905, 10.588], [6.256, 1.765, 12.325], [6.248, 5.38, 12.543], [3.087, 3.548, 12.675], [4.123, 5.382, 14.72], [4.159, 1.743, 14.729], [7.28, 3.539, 14.731], [6.232, 5.371, 15.712], [3.092, 3.554, 15.741], [6.238, 1.736, 15.739], [4.138, 5.367, 17.935], [4.137, 1.733, 17.944], [7.281, 3.551, 17.939], [2.034, 1.728, 20.053], [5.184, 3.553, 20.056], [8.332, 5.361, 20.051], [3.086, 3.541, 21.003], [6.238, 5.366, 21.006], [6.226, 1.734, 21.004], [4.128, 5.368, 23.16], [4.134, 1.722, 23.197], [7.284, 3.542, 23.181], [2.033, 1.707, 25.357], [5.171, 3.576, 25.278], [8.355, 5.323, 25.386], [4.182, 5.341, 26.437], [4.161, 1.785, 26.311], [7.196, 3.506, 26.364]]}}], "notes_on_the_results": {"notes": ["in cell 1 the two interfaces together hold much more N than the semiconductor's formula gives, as the search could add and remove atoms; a real contact with less N to draw on could have another barrier", "the search could add or remove atoms at the chemical potentials given, as if from a reservoir, and the interface energy includes what that gained; had the two crystals been their only source, with pure elements left over or the alloy's proportions shifted, the same cells would give 1.16 J/m², or less if those elements reacted in turn"]}, "run_times": ["structure search with the learned potential PET-MAD (101 atoms): 422 s on 16 vCPUs (Intel Xeon).", "r²SCAN relaxation in our DFT code (101 atoms): 263 s on 16 vCPUs (AMD EPYC).", "r²SCAN single point in our DFT code (101 atoms): 268 s on 16 vCPUs (AMD EPYC)."]}